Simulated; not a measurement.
{"formula": "LaNiRhSbP", "space_group": "P4/nmm", "property": "band gap", "method": {"name": "HSE06, without phonons or spin–orbit coupling, but for the values that name the coupling", "program": "dft", "known_error": "In our tests HSE06 closed several narrow gaps, of up to 0.3 eV, and an optical one of 0.75 eV. A zero can also be false where the real crystal has a lower symmetry."}, "values": {"band_gap_eV": 0.0, "band_gap_with_spin_orbit_eV": 0.0}, "structure": {"origin_choice": 2, "cell": {"a": 4.363, "c": 9.882}, "sites": [["La", "2c", 0.25, 0.25, 0.2675], ["Ni", "2a", 0.75, 0.25, 0], ["Rh", "2c", 0.25, 0.25, 0.5947], ["Sb", "2c", 0.25, 0.25, 0.8681], ["P", "2b", 0.75, 0.25, 0.5]], "relaxed_in": "r²SCAN", "starting_structure": "a calculated one from the Open Quantum Materials Database"}, "ground_state": {"method": "r²SCAN", "program": "dft", "energy_above_hull_meV_per_atom": 23, "band_gap_eV": 0.0, "band_gap_with_spin_orbit_eV": 0.0, "magnetic_order": "none"}, "notes_on_the_results": {"notes": ["When HSE06 is made self-consistent with spin–orbit coupling, there is still no gap."]}, "run_times": {"this_property": ["HSE06 single point with band energies (10 atoms, 72 k-points, bands at 4 k-points): 3.4 min on 16 vCPUs (AMD EPYC).", "r²SCAN+SOC single point with band energies (10 atoms, 144 k-points, with a search for the band edges): 9.4 min on 16 vCPUs (AMD EPYC).", "HSE06+SOC single point with band energies (10 atoms, 72 k-points, bands at 2 k-points): 4.8 min on 32 vCPUs (AMD EPYC).", "Together these used 6.0 vCPU-hours."]}}